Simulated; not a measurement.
{"material": "amorphous SiO₂/largely crystalline HfO₂ with an oxide layer of 50% Al and 50% Tc", "family": "dipole layers between amorphous silica and largely crystalline hafnia", "design": {"dopant": "Tc", "codopant": "Al", "share": 50}, "added_cations_1e14_per_cm2": {"Al": 3.63, "Tc": 3.63}, "method": "Learned potentials made this structure. NEP89 quenched the two films, and PET-MAD relaxed them, and then, with every mass set to 25 u, melted the middle of the stack at 5000 K, held it at 3200 K for 4.5 ps, cooled it to 1400 K in 9 ps and then to 100 K, and relaxed it. r²SCAN at 500 eV (PAW, Γ point, dipole correction) then relaxed it for up to 12 steps, towards 0.12 eV/Å. Atoms tagged 0 stayed where the potentials put them, and those tagged 2 moved as one body. The undoped stacks' and crystalline oxides' values were calculated beforehand in the DFT code, with the same PAW files. A threshold shift is the vacuum step of a blank, which is the same stack with a layer of HfO₂, less this stack's. In trials with Tc alone, no chain of bonds joined the silica to the hafnia in 8 of 11 cells. The shift of such a cell is that of two separate faces with the oxide between them, and not of a bonded gate stack.", "check_against_measurements": "This method missed its check: for six elements, differences between mean shifts were 0.32 V off, where 0.25 was allowed and predicting no change gives 0.44. That supports a large change's direction, and not its size. The other quantities are unchecked. Measured with Al alone, in other stacks: +40 mV for each 10¹⁴/cm² (Suarez-Segovia et al., IEEE Electron Device Letters), and +0.12 V for 0.56 nm of its oxide (Zheng et al., IEEE Transactions on Electron Devices, 2022). No measured shift was compared for Tc.", "limits": "There is no silicon channel, gate metal or fixed charge, and the layer was put at the interface by hand. The potentials have no explicit long-range electrostatics. PET-MAD's energies favour large dipoles more than r²SCAN's do, so it probably exaggerates differences between layers. The slab's free faces can set its gap. The melt's height is fixed by an assumed volume for each oxide, which the added thickness mostly repeats.", "note": "This is one small glass. Its step scatters from glass to glass by 0.6 to 1.2 V, depending on the layer, so only the mean of many is a prediction. A state's shares are as the DFT code divides it among the atoms, and another division would give other shares.", "zero_of_the_shifts": "The blank only adds HfO₂ to HfO₂, which should shift nothing, yet its vacuum step lies 0.26 ± 0.05 V from that of the stack with no layer, for an unknown cause. So the zero of these shifts is unsure by about that much, and those from the blank were mostly more negative than the measured ones.", "r2SCAN": {"vacuum_step_hafnia_less_silica_eV": -1.214, "slab_gap_eV": 0.523, "highest_filled_state_shares": {"Si": 0.0, "O": 0.93, "Hf": 0.06, "Tc": 0.01, "Al": 0.0}, "lowest_empty_state_shares": {"Si": 0.01, "O": 0.48, "Hf": 0.01, "Tc": 0.49, "Al": 0.0}, "threshold_shift_V": -0.581, "largest_force_left_eV_per_angstrom": 0.048, "dopants": {"Al": {"effective_coordination_number": 3.78, "oxygen_bond_angstrom": 1.745, "share_of_its_oxygens_on_Si": 0.21, "share_of_its_oxygens_on_Hf": 0.21}, "Tc": {"effective_coordination_number": 3.96, "oxygen_bond_angstrom": 1.72, "share_of_its_oxygens_on_Si": 0.06, "share_of_its_oxygens_on_Hf": 0.25}}, "Si_O_Si_bridges": 46, "oxygens_on_one_Si": 4, "O_O_bonds": 0}, "structure_from_the_learned_potentials": {"cell_angstrom": [10.5, 10.5, 30.0], "elements": "Si O O Si O O Si O O O O O O O O O O O Si Si O Si O O O O Si Si O O Si O O Si Si O Si O Si Si O O O O Si Si O O O O O O O Si Si O O O Si Si Si O O Si O O O Si O O O Si O O O O Hf O O O O Hf O O O O Hf O O O O O O Hf O Hf O O Hf O O O O Hf Hf Hf Hf Hf O Hf Hf Hf Hf O Hf Hf Hf O Hf O O O O Hf O Hf O O O O O O O O O O Hf O O Hf O Hf O O Tc O O O O Al O Tc O O O O O O O Al O O O Tc O Al Al Tc O O O O", "tags": "0010011010001101100100001001101110110010011110000110110111001001011101011112112111121122221212222122122211212111212211221112211122121222112221121111111111111111111111111111", "positions_angstrom": [[9.808, 4.388, 5.846], [6.827, 3.411, 7.639], [0.572, 5.801, 12.342], [0.954, 9.727, 6.293], [6.502, 7.398, 5.297], [5.097, 6.726, 9.518], [2.883, 4.458, 8.979], [2.878, 5.903, 8.202], [8.001, 7.155, 9.648], [0.759, 0.532, 5.307], [5.803, 4.938, 5.849], [9.678, 7.114, 7.301], [2.112, 2.12, 11.306], [6.247, 9.812, 10.61], [9.866, 4.404, 7.46], [3.251, 8.444, 9.081], [10.144, 1.259, 11.726], [4.779, 7.23, 7.134], [6.358, 0.833, 6.281], [9.056, 1.64, 10.595], [8.28, 4.0, 5.451], [10.03, 7.358, 5.738], [0.396, 3.266, 5.353], [7.738, 0.859, 7.18], [2.608, 4.97, 10.548], [0.888, 8.255, 5.612], [6.811, 3.658, 6.043], [1.283, 5.906, 10.888], [2.352, 10.065, 10.97], [4.859, 0.7, 6.997], [10.471, 4.065, 8.93], [6.161, 9.268, 13.16], [6.511, 4.71, 9.926], [3.263, 0.778, 7.431], [5.878, 3.513, 8.942], [7.637, 5.932, 16.23], [3.914, 7.117, 8.477], [10.159, 9.804, 7.315], [6.119, 0.952, 10.724], [6.037, 6.415, 6.492], [4.265, 3.652, 8.458], [0.296, 3.365, 13.012], [5.987, 1.991, 9.485], [1.532, 3.606, 8.659], [5.784, 8.652, 11.73], [0.844, 1.93, 6.158], [7.196, 6.24, 7.651], [6.655, 10.052, 5.3], [10.175, 5.834, 5.171], [9.865, 4.046, 17.202], [0.142, 5.449, 9.804], [2.39, 1.992, 6.721], [1.725, 7.462, 10.884], [3.093, 0.983, 10.663], [7.415, 8.677, 5.694], [10.012, 6.829, 17.2], [9.542, 3.047, 9.849], [3.219, 1.029, 9.04], [9.21, 0.554, 7.827], [8.287, 7.394, 8.069], [0.923, 1.955, 12.452], [6.299, 2.237, 5.436], [8.869, 8.301, 5.05], [2.875, 8.572, 10.676], [10.222, 1.77, 7.358], [8.702, 5.101, 13.49], [4.587, 1.086, 11.371], [6.565, 6.372, 10.106], [7.6, 8.695, 7.337], [9.059, 0.507, 9.422], [2.43, 9.941, 6.961], [10.271, 4.844, 13.34], [7.688, 7.942, 18.732], [2.105, 7.461, 19.032], [9.911, 7.838, 20.655], [6.315, 8.92, 24.939], [8.252, 6.809, 20.794], [0.864, 5.336, 19.149], [2.817, 8.923, 24.941], [9.824, 2.659, 21.169], [0.712, 2.622, 19.027], [2.802, 9.334, 19.59], [6.52, 0.6, 15.46], [4.561, 6.517, 22.936], [1.415, 0.229, 19.144], [2.973, 9.242, 17.274], [4.56, 2.52, 24.513], [9.813, 6.481, 24.898], [1.063, 9.242, 23.128], [2.813, 3.668, 24.95], [7.693, 0.349, 19.156], [6.311, 1.227, 24.884], [2.384, 1.696, 16.388], [2.814, 10.357, 23.407], [1.056, 1.272, 22.928], [6.315, 10.358, 23.411], [4.559, 1.267, 22.927], [4.702, 8.594, 19.468], [9.814, 10.361, 23.413], [9.815, 8.925, 24.945], [9.81, 5.345, 21.274], [4.564, 9.24, 23.122], [8.064, 1.271, 22.931], [4.565, 7.774, 24.517], [4.294, 1.531, 20.879], [9.857, 3.977, 19.685], [1.061, 2.519, 24.518], [2.49, 1.914, 18.272], [6.308, 3.668, 24.94], [1.105, 6.8, 20.745], [8.051, 1.426, 20.767], [6.369, 4.242, 19.599], [8.066, 7.774, 24.518], [3.642, 3.57, 18.472], [6.312, 5.108, 23.416], [2.812, 5.109, 23.423], [4.59, 7.026, 20.914], [9.705, 0.176, 21.275], [1.064, 7.776, 24.522], [9.811, 1.229, 24.888], [8.711, 1.534, 16.922], [2.792, 0.04, 21.335], [6.514, 5.302, 21.268], [9.813, 5.111, 23.424], [8.067, 6.52, 22.935], [2.993, 5.385, 18.79], [2.713, 7.722, 14.95], [6.286, 0.128, 21.285], [8.064, 3.994, 23.13], [8.067, 9.242, 23.125], [2.934, 5.518, 20.938], [2.814, 6.48, 24.894], [2.014, 5.092, 16.833], [2.809, 1.226, 24.878], [1.062, 3.995, 23.136], [6.316, 6.478, 24.888], [6.555, 9.336, 19.654], [8.055, 3.061, 19.441], [4.559, 3.991, 23.125], [8.062, 2.522, 24.517], [9.811, 3.67, 24.95], [0.877, 1.338, 20.805], [4.966, 5.801, 19.29], [1.059, 6.522, 22.94], [0.321, 5.353, 16.683], [6.54, 7.91, 21.127], [7.633, 3.23, 15.101], [3.872, 10.296, 14.772], [5.437, 8.479, 15.798], [8.183, 6.646, 17.687], [2.635, 2.507, 20.765], [4.439, 4.102, 13.546], [4.026, 0.68, 19.07], [5.821, 4.983, 14.24], [4.18, 8.373, 11.608], [8.187, 5.503, 19.096], [2.807, 8.031, 21.264], [4.088, 2.562, 14.311], [5.922, 2.697, 20.694], [5.507, 9.851, 14.617], [4.772, 3.826, 11.934], [1.558, 1.183, 13.681], [7.568, 1.524, 11.32], [3.731, 8.125, 16.22], [0.269, 5.277, 14.9], [7.527, 5.044, 14.774], [2.857, 1.186, 14.816], [7.256, 1.988, 16.272], [3.875, 6.677, 17.13], [3.078, 5.065, 13.647], [6.471, 7.158, 11.554], [6.272, 2.746, 17.44]]}, "structure_after_r2SCAN": {"cell_angstrom": [10.5, 10.5, 30.0], "elements": "Si O O Si O O Si O O O O O O O O O O O Si Si O Si O O O O Si Si O O Si O O Si Si O Si O Si Si O O O O Si Si O O O O O O O Si Si O O O Si Si Si O O Si O O O Si O O O Si O O O O Hf O O O O Hf O O O O Hf O O O O O O Hf O Hf O O Hf O O O O Hf Hf Hf Hf Hf O Hf Hf Hf Hf O Hf Hf Hf O Hf O O O O Hf O Hf O O O O O O O O O O Hf O O Hf O Hf O O Tc O O O O Al O Tc O O O O O O O Al O O O Tc O Al Al Tc O O O O", "tags": "0010011010001101100100001001101110110010011110000110110111001001011101011112112111121122221212222122122211212111212211221112211122121222112221121111111111111111111111111111", "positions_angstrom": [[9.808, 4.388, 5.846], [6.827, 3.411, 7.639], [0.724, 5.594, 12.418], [0.954, 9.727, 6.293], [6.502, 7.398, 5.297], [5.105, 6.699, 9.503], [2.891, 4.45, 8.965], [2.878, 5.903, 8.202], [8.02, 7.131, 9.64], [0.759, 0.532, 5.307], [5.803, 4.938, 5.849], [9.678, 7.114, 7.301], [2.18, 2.026, 11.316], [6.31, 9.754, 10.505], [9.866, 4.404, 7.46], [3.243, 8.417, 9.11], [10.17, 1.215, 11.711], [4.779, 7.23, 7.134], [6.358, 0.833, 6.281], [9.084, 1.618, 10.591], [8.28, 4.0, 5.451], [10.03, 7.358, 5.738], [0.396, 3.266, 5.353], [7.738, 0.859, 7.18], [2.674, 4.904, 10.55], [0.888, 8.255, 5.612], [6.811, 3.658, 6.043], [1.351, 5.816, 10.942], [2.372, 9.996, 10.975], [4.859, 0.7, 6.997], [10.484, 4.059, 8.931], [6.364, 9.229, 13.04], [6.518, 4.674, 9.92], [3.263, 0.778, 7.431], [5.874, 3.49, 8.936], [7.904, 5.319, 16.275], [3.914, 7.117, 8.477], [10.159, 9.804, 7.315], [6.162, 0.891, 10.672], [6.037, 6.415, 6.492], [4.265, 3.652, 8.458], [0.557, 3.137, 13.15], [5.99, 1.967, 9.47], [1.539, 3.601, 8.645], [5.875, 8.608, 11.652], [0.844, 1.93, 6.158], [7.196, 6.24, 7.651], [6.655, 10.052, 5.3], [10.175, 5.834, 5.171], [10.292, 3.323, 17.085], [0.188, 5.414, 9.854], [2.39, 1.992, 6.721], [1.798, 7.373, 10.983], [3.139, 0.893, 10.65], [7.415, 8.677, 5.694], [10.364, 6.156, 17.331], [9.562, 3.028, 9.85], [3.233, 0.995, 9.037], [9.21, 0.554, 7.827], [8.287, 7.394, 8.069], [1.018, 1.744, 12.454], [6.299, 2.237, 5.436], [8.869, 8.301, 5.05], [2.916, 8.507, 10.717], [10.222, 1.77, 7.358], [8.902, 4.754, 13.522], [4.638, 0.964, 11.335], [6.58, 6.328, 10.072], [7.6, 8.695, 7.337], [9.072, 0.488, 9.419], [2.43, 9.941, 6.961], [10.49, 4.6, 13.433], [8.142, 7.167, 18.805], [2.511, 6.649, 18.91], [10.376, 7.012, 20.637], [6.772, 8.046, 24.857], [8.695, 6.025, 20.757], [1.23, 4.542, 18.882], [3.274, 8.048, 24.858], [10.283, 1.828, 21.108], [1.122, 1.795, 18.953], [3.237, 8.492, 19.515], [6.643, 0.228, 15.498], [5.019, 5.643, 22.854], [1.85, -0.604, 19.077], [3.363, 8.542, 17.202], [5.017, 1.645, 24.43], [10.271, 5.607, 24.815], [1.521, 8.367, 23.045], [3.271, 2.793, 24.868], [8.085, -0.446, 19.064], [6.768, 0.352, 24.801], [2.526, 1.069, 16.311], [3.271, 9.482, 23.325], [1.513, 0.397, 22.845], [6.773, 9.483, 23.328], [5.017, 0.392, 22.845], [5.124, 7.727, 19.366], [10.272, 9.487, 23.331], [10.272, 8.05, 24.863], [10.307, 4.511, 21.172], [5.022, 8.365, 23.039], [8.521, 0.396, 22.849], [5.023, 6.899, 24.435], [4.739, 0.681, 20.793], [10.288, 3.136, 19.612], [1.518, 1.645, 24.435], [2.87, 1.086, 18.179], [6.766, 2.794, 24.858], [1.557, 5.957, 20.665], [8.518, 0.576, 20.69], [6.826, 3.444, 19.526], [8.524, 6.899, 24.436], [3.927, 2.794, 18.249], [6.769, 4.233, 23.334], [3.27, 4.234, 23.341], [5.057, 6.161, 20.83], [10.152, -0.664, 21.176], [1.522, 6.901, 24.44], [10.269, 0.354, 24.806], [8.984, 0.884, 16.862], [3.251, -0.818, 21.25], [6.91, 4.513, 21.196], [10.271, 4.237, 23.342], [8.524, 5.645, 22.853], [3.468, 4.634, 18.597], [3.055, 7.166, 14.831], [6.735, -0.685, 21.214], [8.522, 3.119, 23.048], [8.525, 8.368, 23.043], [3.348, 4.67, 20.723], [3.271, 5.606, 24.811], [2.416, 4.473, 16.668], [3.267, 0.352, 24.796], [1.52, 3.12, 23.053], [6.774, 5.603, 24.806], [6.936, 8.548, 19.605], [8.503, 2.236, 19.402], [5.016, 3.116, 23.043], [8.519, 1.647, 24.435], [10.268, 2.796, 24.867], [1.328, 0.505, 20.733], [5.419, 4.974, 19.143], [1.517, 5.648, 22.857], [0.712, 4.716, 16.786], [6.951, 7.11, 21.087], [7.995, 2.706, 15.061], [4.016, 9.891, 14.636], [5.723, 8.044, 15.575], [8.563, 5.907, 17.722], [3.089, 1.661, 20.634], [4.571, 3.729, 13.54], [4.482, -0.152, 18.965], [6.016, 4.421, 14.327], [4.259, 8.364, 11.599], [8.621, 4.703, 19.058], [3.254, 7.158, 21.177], [4.124, 2.169, 14.192], [6.305, 1.899, 20.566], [5.655, 9.528, 14.546], [4.902, 3.58, 11.914], [1.632, 0.805, 13.574], [7.587, 1.486, 11.296], [4.106, 7.48, 16.09], [0.477, 4.948, 15.008], [7.746, 4.526, 14.786], [2.942, 0.718, 14.695], [7.577, 1.504, 16.254], [4.384, 6.009, 16.923], [3.28, 4.771, 13.705], [6.498, 7.09, 11.523], [6.683, 2.334, 17.454]]}, "run_times": ["melt and quench of 2 cells with the learned potential PET-MAD, 64 runs (172 atoms): 3,551 to 6,414 s each on 4 vCPUs (AMD EPYC, Intel Xeon).", "r²SCAN relaxation, 128 runs (172 atoms): 168 to 1,793 s each on 16 vCPUs (AMD EPYC, Intel Xeon).", "HSE06 single point, 2 runs (172 atoms): 1,101 to 1,253 s each on 16 vCPUs (AMD EPYC, Intel Xeon)."]}